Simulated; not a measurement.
{"property": "core-level binding energies and their shifts (XPS)", "surface": "fluorinated monoclinic HfO₂(001), with 7.6 bridging F per nm²", "species": "HBr (hydrogen bromide), after a reaction on the surface. It is split into Br (bonded to the surface's Hf) and H (bonded to the surface's O). Within the adsorbate 1 Br–H bond opened.", "structure_from": "r²SCAN+rVV10 in our DFT code relaxed it, after a search with a learned potential. That search was for the whole adsorbate and met this product on the way, so other products may lie lower, and the barrier to it wasn't calculated. In that functional it lies at -1.44 eV from the clean slab and the free adsorbate.", "series": ["Core levels of the products of the adsorption of the hydrides of Ge, As, Se and Br on fluorinated monoclinic HfO₂(001), with 7.6 bridging F per nm², changing the element", "Core levels of the products of the adsorption of the hydrogen halides on fluorinated monoclinic HfO₂(001), with 7.6 bridging F per nm², changing the halogen", "Core levels of the products of the adsorption of HBr on monoclinic HfO₂(001), changing how the surface is ended"], "slab": "The slab was cut from the bulk crystal, with 4 trilayers, of which the lowest is held. Water was split on it, at places that were sought with the learned potential PET-MAD and ranked in r²SCAN+rVV10, and each OH was then replaced by F. Its back has the same ending, which is held too. Here its cell has 16 F, 56 O, 32 Hf, Br and H in all, on 1.06 nm², which makes 0.95 of the added species per nm². A form in which half of the F have changed places with O is lower by about 0.01 eV for each F. The clean face is metastable, as a rearranged form of a slab of 104 atoms lies about 0.2 eV lower in r²SCAN+rVV10.", "definition": "A binding energy is the energy that takes one electron out of that atom's core shell, with the other electrons relaxed and the nuclei held, as in the main line of an X-ray photoelectron spectrum (XPS). It counts from the clean face's vacuum level, with the substrate's own lines held where they are on the clean face, as spectra are aligned in practice. A measured spectrum counts from the sample's Fermi level, and so lies several eV lower, so it's the distances between the lines here, the substrate's included, that compare with one. A shift is this line less the other, so that a positive one is a higher binding energy. Its initial-state part is the change in the depth of the shell's Kohn–Sham level without a hole, and its final-state part is the rest, which is negative where the hole is better screened. Satellites, multiplets and vibrations are left out.", "method": "Plane-wave PAW DFT in VASP 6.6.1, in r²SCAN, HSE06 and PBEsol, all on that one structure, with a cutoff of 450 eV, real-space projectors, Gaussian smearing of 0.05 eV, the Γ point, and the Coulomb kernel cut off across the vacuum. The PAW files are F, O, Hf_sv_GW, Br_GW and H. Each energy is the difference of two self-consistent total energies, with and without the hole (ΔSCF). The hole is spherical and has no spin, and the rest of the core is frozen. The runs have no spin. The electron leaves the slab. Our own classical correction turns the thin slab, with a hole in every cell, into a thick solid with one hole. It treats the hole as a charge in a layered dielectric (after Komsa and Pasquarello, Phys. Rev. Lett. 110, 095505, 2013), whose permittivity is the slab's own answer to a field in r²SCAN. With a hole the bands' fillings are held, with few or no empty bands, so VASP's warnings of too few bands and of their order are expected. The energy is minimised until a step gains under 3 meV, or for at most 16 steps (twice, if those still gain over 30), in PBEsol from the ground state's orbitals, and then in each other functional from the last one's. That aims at the state which grows out of the ground state, though where the hole pulls an empty level down, electrons can drift into it. Charges are Bader's, from critic2, and count the hole's own. They're only a rough guide to a shift, since a hole makes its atom's basin swell, and the border between two atoms of one element moves easily. So a species' gain of Bader electrons overstates what the hole draws from the slab, most of all where its atom is bonded to the surface. A bond here is a distance within about 0.4 Å of the sum of two covalent radii.", "scale": "The calculation gives only differences, so each functional is made to match one measured line of each element, which no shift depends on: Br 3d5/2 at 77.36 eV in HBr gas (as given by Beach, 1985); Hf 4f7/2 at 14.2 eV from the Fermi level in hafnium (as given by the X-Ray Data Booklet), with HSE06 made to match r²SCAN on HfCl4 gas instead; O 1s at 539.9 eV in H2O gas (as given by Ozaki et al., 2016). ", "known_errors": "Our lab check was on OH, water and small molecules on oxides, half of them on TiO₂. r²SCAN missed 14 measured shifts between two lines of one element in one sample by 0.30 eV on average, or 11% of their mean size (HSE06 by 0.31 eV and PBEsol by 0.29 eV), and by 1.1 at most, and had the right sign in 14 of the 14 of 0.2 eV or more. It missed 4 distances between lines of unlike elements by 0.34 eV on average, or 0.16% (HSE06 by 0.26 eV and PBEsol by 0.53 eV), and by 0.5 at most. That met our own marks. It had no case like this one, with such a species on this sort of substrate, so these values' errors may be larger. A transition metal's own line in a compound is less sure: r²SCAN missed 6 measured shifts of Ti, Cr, Fe and Co between gases by 0.45 eV on average, or 18% (HSE06 by 0.30 eV). The scale of Hf is set in a metallic crystal, and carries over to other materials less well. On such scales r²SCAN's binding energies of gases were off from measurements by -0.1 to +0.1 eV for Sn, -1.2 to -0.3 eV for Ti, -1.1 to -0.3 eV for Cr, +0.3 to +0.4 eV for Fe and +0.2 to +0.9 eV for Co (at most 0.3%), and no other element was tested. A distance between such a line and another element's has that error too, and shifts between like compounds should be surer. On the molecules by which we chose the PAW files, r²SCAN's shifts differed on average from those of all-electron PySCF, whose whole core relaxes, by 0.08 eV for Br (3%; 4 molecules; 0.01 eV in the final-state part alone), 0.04 eV for Hf (2%; 3 molecules; 0.25 eV in the final-state part alone) and 0.03 eV for O (2%; 8 molecules; 0.05 eV in the final-state part alone). In tests on a few insulators and semiconductors, a line moved by 0.03 eV on average and 0.16 at most with the holes twice as far apart, at the same coverage (21 holes, in PBEsol); by 0.03 eV on average and 0.10 at most with a thicker slab (9 holes, in PBEsol); by 0.01 eV on average and 0.08 at most with a finer k-mesh (15 holes, in PBEsol); by 0.03 eV on average and 0.13 at most with a cutoff of 600 eV and exact projectors (9 holes, in r²SCAN). Between our thin slabs of one compound, the distance of the substrate's own lines from each other varies by up to about 0.4 eV (0.7 in SrTiO₃). No shift of a surface species from a free molecule was checked against measurements, and such a one also has the error of the face's vacuum level. The lines are for this coverage, and include the field of the species in the other cells. In three PBEsol tests outside metals, a quarter of the coverage moved a line by 0.14 to 0.37 eV, or 14 to 27% of the species' change to the vacuum level. A line also depends on its structure: bonds 0.02 Å shorter moved one molecule's Hf 4f by 0.22 eV.", "substrate": {"about": "Its own lines are of a hole on one atom near the clean slab's middle, which is only 5 Å under its outermost atoms, moved by their initial-state shifts to the mean of that element's atoms there.", "binding_energy_eV": {"Hf 4f7/2": {"r²SCAN": 22.56, "HSE06": 22.59, "PBEsol": 22.15}, "O 1s": {"r²SCAN": 536.44, "HSE06": 536.48, "PBEsol": 536.52}}, "standard_deviation_of_those_atoms'_levels_in_r²SCAN_eV": {"Hf": 0.04, "O": 0.17}, "electronic_permittivity_in_the_slab's_middle_in_r²SCAN": 4.3, "change_of_the_vacuum_level_from_the_clean_face's_in_r²SCAN_eV": 0.3}, "lines": [{"line": "Br 3d5/2", "atom": "Br1", "which_is": "Br, bonded to Hf of the surface", "atoms_like_it_with_itself": 1, "bond_lengths_ang": {"surface Hf": [2.62]}, "height_over_the_clean_face's_outermost_heavy_atom_ang": 1.4, "binding_energy_eV": {"r²SCAN": 73.9, "HSE06": 73.94, "PBEsol": 73.96}, "shifts": [{"from": "free HBr's Br bonded to H", "eV": {"r²SCAN": -3.46, "HSE06": -3.42, "PBEsol": -3.4}, "initial-state_part_in_r²SCAN_eV": -1.24, "final-state_part_in_r²SCAN_eV": -2.22}], "in_r²SCAN": {"bader_charge_without_and_with_the_hole_e": [-0.63, 0.11], "species'_gain_of_bader_electrons_with_the_hole": 0.26, "correction_for_the_hole's_images_already_included_eV": 3.23}}, {"line": "Hf 4f7/2", "atom": "Hf2", "which_is": "surface Hf bonded to 4 O and 2 F, and to Br of the species", "atoms_like_it_with_itself": 1, "bond_lengths_ang": {"O": [2.03, 2.11, 2.18, 2.29], "F": [2.08, 2.1], "species Br": [2.62]}, "height_over_the_clean_face's_outermost_heavy_atom_ang": -0.9, "binding_energy_eV": {"r²SCAN": 23.02, "HSE06": 23.07, "PBEsol": 22.58}, "shifts": [{"from": "the substrate's own line", "eV": {"r²SCAN": 0.46, "HSE06": 0.48, "PBEsol": 0.43}, "initial-state_part_in_r²SCAN_eV": 0.28, "final-state_part_in_r²SCAN_eV": 0.18}], "in_r²SCAN": {"bader_charge_without_and_with_the_hole_e": [2.65, 2.75], "correction_for_the_hole's_images_already_included_eV": 2.97}}, {"line": "O 1s", "atom": "O3", "which_is": "surface O bonded to H and 2 Hf", "atoms_like_it_with_itself": 1, "bond_lengths_ang": {"H": [0.97], "Hf": [2.08, 2.11]}, "height_over_the_clean_face's_outermost_heavy_atom_ang": -0.1, "binding_energy_eV": {"r²SCAN": 537.84, "HSE06": 537.88, "PBEsol": 537.8}, "shifts": [{"from": "the substrate's own line", "eV": {"r²SCAN": 1.4, "HSE06": 1.4, "PBEsol": 1.28}, "initial-state_part_in_r²SCAN_eV": 0.4, "final-state_part_in_r²SCAN_eV": 1.0}], "in_r²SCAN": {"bader_charge_without_and_with_the_hole_e": [-1.33, null], "correction_for_the_hole's_images_already_included_eV": 2.99}}], "agreement_of_the_functionals": {"shifts_whose_sign_they_agree_on": 3, "shifts_whose_sign_they_disagree_on": 0, "their_mean_span": "0.08 eV, or 4% of the shifts' mean size"}, "clean_face's_top_atoms'_binding_energies_in_r²SCAN_eV": ["Hf bonded to 4 O and 2 F, 1.1 Å deep: 22.73", "O bonded to 2 Hf, 0.2 Å deep: 535.68", "Hf bonded to 5 O and 2 F, 1.4 Å deep: 22.87", "O bonded to 3 Hf, 1.7 Å deep: 536.38", "O bonded to 4 Hf, 2.5 Å deep: 536.84"], "structure": {"about": "In Å, with z along the outward normal. The atoms with lines are numbered, and the rest of the species and the slab's nearest atoms follow.", "cell_ang": [[10.179, 0.0, 0.0], [0.0, 10.368, 0.0], [0.0, 0.0, 22.0]], "atoms": ["Br1 0.00 0.00 0.00", "Hf2 -0.93 -0.77 -2.33", "O3 -2.55 0.33 -1.54", "H -2.31 0.55 -0.63", "O 0.34 0.58 -3.17", "Hf -3.12 1.80 -2.90", "F 0.65 -2.12 -2.12", "F -2.04 -2.26 -1.35", "O -1.52 -2.27 -3.80", "O -2.04 0.27 -4.04", "F -1.99 2.85 -1.46", "O -4.77 0.63 -3.19", "F -4.44 -2.01 -2.03", "O 2.94 0.41 -1.61", "Hf -3.03 -3.46 -2.77", "Hf -0.43 1.34 -5.04", "F -4.44 3.19 -2.03"]}, "run_times": ["the ground state of a slab in VASP, in PBEsol and then r²SCAN and then HSE06, with its answer to a field (106 atoms): 1,952 s on 16 vCPUs (AMD EPYC).", "a core hole of a slab in VASP, in PBEsol and then r²SCAN and then HSE06, 3 runs (106 atoms): 1,094 to 1,998 s each on 16 vCPUs (AMD EPYC, Intel Xeon)."]}